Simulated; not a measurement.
{"formula": "SrBrF", "space_group": "P4/nmm", "property": "effective masses", "method": {"name": "r²SCAN without spin–orbit coupling or phonons, as the bare bands' conductivity masses, averaged over each edge's carriers at 300 K", "program": "The DFT code and BoltzTraP2 26.3.1", "known_error": "We have no test on bands as narrow as its holes', whose masses depend strongly on the functional, and whose real carriers often hop as small polarons, while in our tests the electrons' masses of 12 semiconductors were 8% off HSE06's."}, "notes": ["A carrier's mass is the harmonic mean over directions.", "The distance to the next band is the least at one k-point, among the states within 0.1 eV of the edge.", "Spin–orbit coupling splits a degenerate valence top, and can make the holes' density-of-states mass lighter.", "The remaining notes are on the crystal's structure and ground state.", "The gap of a halide in r²SCAN is typically 25 to 35% too narrow, by our tests."], "values": {"electron_mass_mₑ": 0.52, "electron_masses_by_direction_mₑ": {"in the ab plane": 0.43, "along c": 0.94}, "electron_density_of_states_mass_mₑ": 0.55, "effective_density_of_conduction_states_at_300_K_per_cm3": 1e+19, "conduction_bottom_at": "Γ", "distance_to_the_next_conduction_band_eV": 0.16, "hole_mass_mₑ": 5.0, "hole_masses_by_direction_mₑ": {"in the ab plane": 3.9, "along c": 12}, "hole_density_of_states_mass_mₑ": 8.6, "effective_density_of_valence_states_at_300_K_per_cm3": 6.3e+20, "valence_top_at": "Γ", "distance_to_the_next_valence_band_eV": 0.0}, "structure": {"origin_choice": 2, "cell": {"a": 4.218, "c": 7.408}, "sites": [["Sr", "2c", 0.25, 0.25, 0.1836], ["Br", "2c", 0.25, 0.25, 0.65], ["F", "2a", 0.75, 0.25, 0]], "relaxed_in": "r²SCAN", "starting_structure": "a calculated one from the Materials Project"}, "ground_state": {"method": "r²SCAN", "program": "dft", "energy_above_hull_meV_per_atom": 0, "magnetic_order": "none"}, "notes_on_the_results": {"notes": ["Two bands meet at the valence top."]}, "run_times": {"this_property": ["r²SCAN single point with band energies, 4 runs (6 atoms, 64 k-points): from 8 s (bands at 50 k-points) to 13 s (bands at 221 k-points) on 4 vCPUs (AMD EPYC), summing to 38 s.", "r²SCAN single point with band energies, 2 runs (6 atoms, 64 k-points, bands at 320 k-points): 4 to 11 s each on 16 vCPUs (AMD EPYC).", "BoltzTraP2, band interpolation and Boltzmann transport (6 atoms, 5 bands, 523 irreducible k-points): 19 s on 4 vCPUs (Intel Xeon).", "Together these used 7.8 vCPU-minutes."]}}